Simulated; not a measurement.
{"formula": "LaMg5Rh6", "space_group": "Cmmm", "property": "relaxed structure and formation energy", "method": {"name": "r²SCAN", "program": "dft", "known_error": "On alloys and other crystals with few anions or none in our tests, it missed measured formation enthalpies by 0.05 eV per atom and volumes by 1.5% on average. Its competing phases and elements may have used any of our builds. Put on one zero, their energies agreed within 0.13 meV per atom in nine of ten, but about one magnetic run in fifty ended in another state."}, "notes": ["A learned potential took the relaxation's first steps, and DFT finished it. No distortion of lower symmetry was looked for, except any that an order of spins or orbitals brings, so the crystal may be unstable against one.", "The hull is built from a list of measured and predicted phases of these elements, in the same method. Most of those were relaxed by a learned potential and then loosely by DFT, which in a few left the potential's cell as it was.", "In our tests the cohesive energies of 22 transition metals missed by 0.4 eV per atom on average, and a compound carries its elements' errors in proportion.", "The states at the Fermi level are averaged over about 0.1 eV.", "A label such as Mg1 counts that element's sites, in the structure's order.", "The formation energy is relative to double hcp La, hcp Mg and fcc Rh.", "Our list of phases has no other structure of this formula, so none was compared."], "values": {"formation_energy_eV_per_atom": -0.503, "energy_above_hull_meV_per_atom": 21, "cohesive_energy_eV_per_atom": 4.26, "band_gap_eV": 0.0, "states_at_fermi_level_per_eV_per_atom": 0.44, "unenhanced_sommerfeld_coefficient_mJ_per_K2_per_mol_of_atoms": 1.05, "density_g_per_cm3": 7.61, "volume_Å3_per_atom": 15.96, "magnetic_order": "none", "dimensions_of_bonding": 3, "is_polar": false, "nearest_neighbours_Å": {"Mg–Rh": 2.66, "La–Rh": 2.8}, "neighbours": {"La": "8 Rh (4 at 2.80 and 4 at 2.81 Å) and 6 Mg (2 at 3.19 and 4 at 3.24 Å)", "Mg1": "8 Rh (4 at 2.70 and 4 at 2.75 Å), 4 Mg at 3.17 Å and 2 La at 3.19 Å", "Mg2": "8 Rh (2 at 2.66, 4 at 2.78 and 2 at 2.88 Å), 4 Mg (2 at 3.02 and 2 at 3.19 Å) and 2 La at 3.24 Å", "Mg3": "8 Rh (2 at 2.68, 2 at 2.71 and 4 at 2.72 Å) and 6 Mg (2 at 3.15, 2 at 3.17 and 2 at 3.19 Å)", "Rh1": "6 Mg (2 at 2.70, 2 at 2.71 and 2 at 2.88 Å), 2 La at 2.80 Å and 5 Rh (1 at 3.03 and 4 at 3.19 Å)", "Rh2": "7 Mg at 2.66 to 2.78 Å, 1 La at 2.81 Å and 5 Rh (1 at 3.09, 2 at 3.11 and 2 at 3.19 Å)"}, "lowest_mixture_of_other_formulas": [{"formula": "Mg3Rh2", "space_group": "I4/mmm", "share_of_atoms": 0.417, "formation_energy_eV_per_atom": -0.446, "structure_is_by_analogy": true}, {"formula": "MgRh", "space_group": "Pm-3m", "share_of_atoms": 0.333, "formation_energy_eV_per_atom": -0.467, "structure_is_from": "the Materials Project"}, {"formula": "LaRh2", "space_group": "Fd-3m", "share_of_atoms": 0.25, "formation_energy_eV_per_atom": -0.731, "structure_is_from": "the Materials Project"}], "energy_above_that_mixture_meV_per_atom": 21}, "structure": {"cell": {"a": 4.473, "b": 13.408, "c": 6.387}, "sites": [["La", "2a", 0, 0, 0], ["Mg", "2d", 0, 0, 0.5], ["Mg", "4i", 0, 0.3257, 0], ["Mg", "4j", 0, 0.3328, 0.5], ["Rh", "4l", 0, 0.5, 0.2627], ["Rh", "8n", 0, 0.1696, 0.2578]], "relaxed_in": "r²SCAN", "before_relaxation": {"source": "a calculated one from the Alexandria database", "space_group": "Cmmm", "cell": {"a": 4.507, "b": 13.519, "c": 6.445}, "sites": [["La", "2a", 0, 0, 0], ["Mg", "2d", 0, 0, 0.5], ["Mg", "4i", 0, 0.3262, 0], ["Mg", "4j", 0, 0.3328, 0.5], ["Rh", "4l", 0, 0.5, 0.2635], ["Rh", "8n", 0, 0.1697, 0.2579]]}}, "notes_on_the_results": {"notes": ["The relaxed crystal is itself among the listed phases, one from Alexandria.", "No lower state came from starting with parallel spins."]}, "run_times": {"relaxation_and_ground_state": ["The learned potential PET-MAD, first guess at the structure, which DFT may not use (12 atoms): 9 s on 4 vCPUs (AMD EPYC).", "r²SCAN single point, 4 runs (12 atoms): from 13 s (162 k-points, light settings) to 24 s (162 k-points, spin-polarised, light settings) on 4 vCPUs (AMD EPYC), summing to 72 s.", "r²SCAN single point (12 atoms, 480 k-points): 10 s on 16 vCPUs (AMD EPYC).", "r²SCAN relaxation (12 atoms, 192 k-points, 4 steps): 11 s on 16 vCPUs (AMD EPYC).", "r²SCAN single point with band energies (12 atoms, 216 k-points, bands at 214 k-points): 13 s on 16 vCPUs (AMD EPYC).", "Together these used 14 vCPU-minutes."]}}